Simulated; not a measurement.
{"formula": "MgIr", "space_group": "C2/m", "property": "electric field gradients and quadrupole couplings", "method": {"name": "r²SCAN", "program": "dft", "known_error": "These runs use's own PAW data, which differ from the ground state's."}, "notes": ["The gradients are for atoms at rest. Vzz is the tensor's principal value of largest size. A coupling is the size of eQVzz/h, for the isotope's tabulated quadrupole moment Q (Stone, IAEA, INDC(NDS)-0833, 2021).", "Spin–orbit coupling is left out, which can move the gradients at and beside Ir. In our tests it moved some heavy elements' by next to nothing, and Bi's in Bi₂Se₃ by over half."], "caution": "Some of these results are doubtful; see the notes after them.", "values": {"sites": {"Mg": {"Vzz_1e21_V_per_m2": -1.37, "asymmetry": 0.3, "isotope": "25Mg", "quadrupole_coupling_size_MHz": 6.58, "highest_NQR_line_MHz": 1.94}, "Ir": {"Vzz_1e21_V_per_m2": 11.1, "asymmetry": 0.85, "Vzz_axis": "at 87° to its shortest bond (to Ir)", "isotope": "191Ir", "quadrupole_coupling_size_MHz": 218, "highest_NQR_line_MHz": 122}}}, "structure": {"cell": {"a": 9.943, "b": 2.849, "c": 4.683, "beta": 112.2}, "sites": [["Mg", "4i", 0.1077, 0, 0.3008], ["Ir", "4i", 0.3574, 0, 0.1894]], "relaxed_in": "r²SCAN", "starting_structure": "a calculated one from the Alexandria database"}, "ground_state": {"method": "r²SCAN", "program": "dft", "energy_above_hull_meV_per_atom": 7, "magnetic_order": "none"}, "notes_on_the_results": {"notes": ["By Löwdin's projections in the DFT code, Ir's d orbitals hold 8.40 electrons, and dxy + dx²−y² − (dxz + dyz)/2 − dz² is −0.51, with z along the axis of Vzz. These counts move charge from anions to cations, so they compare only between sites with like neighbours, and to about 0.03 electron. A positive imbalance makes Vzz more positive, but uneven p orbitals, which aren't counted, often outweigh it.", "The gradient at Ir is less sure than the known error says.", "At Mg, a coarser mesh of k-points may change the gradient by up to a quarter, or by 0.04 × 10²¹ V/m² where it is small.", "Where the asymmetry is near 1, Vzz's sign and axis say little.", "The remaining notes are on the crystal's structure and ground state.", "The crystal lies 7 meV per atom above another structure of this formula, one from the Materials Project in space group Cmce."]}, "run_times": {"this_property": ["r²SCAN single point with electric field gradients (4 atoms, 17,280 k-points): 45 s on 16 vCPUs (Intel Xeon).", "r²SCAN single point with electric field gradients on a coarser k-mesh as a check (4 atoms, 7,290 k-points): 1.8 min on 4 vCPUs (Intel Xeon).", "r²SCAN single point (4 atoms, 3,456 k-points): 12 s on 16 vCPUs (AMD EPYC).", "Together these used 22 vCPU-minutes."]}}